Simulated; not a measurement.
{"formula": "Rb2KPuCl6", "space_group": "P2_1/c", "property": "effective masses", "method": {"name": "r²SCAN+rVV10 without spin–orbit coupling or phonons, as the bare bands' conductivity masses, averaged over each edge's carriers at 300 K", "program": "The DFT code and BoltzTraP2 26.3.1"}, "notes": ["A carrier's mass is the harmonic mean over directions.", "The distance to the next band is the least at one k-point, among the states within 0.1 eV of the edge.", "A density-of-states mass is that of one band with both spins which would hold as many carriers.", "The moments are held in their order, which a real crystal may have lost at 300 K. Another order, even of nearly the same energy, can halve or double a heavy mass.", "Values are capped at 50 mₑ. A heavier mass is only rough, and the interpolation's noise can make it far too light.", "In reality an actinide's 5f bands are much changed by spin–orbit coupling and by correlation, which are left out, so the figures for any edge that is made of them are only a rough guide.", "Coordinates of k are in the reciprocal axes of the conventional cell.", "The remaining notes are on the crystal's structure and ground state.", "A partly filled 5f shell has several states in r²SCAN, and a calculation can end in one that is up to 0.1 eV per atom above the lowest, with another gap and another ranking of the magnetic orders.", "r²SCAN puts the filled 5f levels of plutonium too high and the empty ones too low, so the real gap may be much wider than r²SCAN's, as it was by 1.5 to 2 eV in our tests of three dioxides.", "With spin–orbit coupling a gap in r²SCAN+rVV10 is usually too narrow, so it needn't be nearer the real one than the gap without.", "r²SCAN+rVV10 can choose the wrong magnetic order, or give one to a crystal that really has none."], "caution": "Some of these results are doubtful; see the notes after them.", "values": {"electron_mass_mₑ": "over 50", "electron_masses_by_direction_mₑ": {"along b": "over 50", "at 13° from a": "over 50", "at 13° from the normal to the ab plane": "over 50"}, "electron_density_of_states_mass_mₑ": 21, "effective_density_of_conduction_states_at_300_K_per_cm3": 2.5e+21, "conduction_bottom_at": "zone-boundary point k = (0, 0.5, 0.5)", "distance_to_the_next_conduction_band_of_its_spin_eV": 0.0, "distance_to_the_conduction_bottom_of_the_other_spin_eV": 1.65, "hole_mass_mₑ": "over 50", "hole_masses_by_direction_mₑ": {"at 25° from the normal to the bc plane": "over 50", "along b": "over 50", "at 5° from [10−1]": "over 50"}, "hole_density_of_states_mass_mₑ": 24, "effective_density_of_valence_states_at_300_K_per_cm3": 2.9e+21, "valence_top_at": "Γ", "distance_to_the_next_valence_band_of_its_spin_eV": 0.0, "distance_to_the_valence_top_of_the_other_spin_eV": 2.7}, "structure": {"cell": {"a": 7.446, "b": 8.085, "c": 13.065, "beta": 123.67}, "sites": [["Rb", "4e", 0.2191, 0.0782, 0.7494], ["K", "2a", 0, 0, 0], ["Pu", "2d", 0.5, 0, 0.5], ["Cl", "4e", 0.1501, 0.1793, 0.4468], ["Cl", "4e", 0.2682, 0.715, 0.4395], ["Cl", "4e", 0.3774, 0.0422, 0.2625]], "relaxed_in": "r²SCAN+rVV10", "starting_structure": "a calculated one from the Alexandria database"}, "ground_state": {"method": "r²SCAN+rVV10", "program": "dft", "energy_above_hull_meV_per_atom": 31, "magnetic_order": "ferromagnetic", "kind_of_order_is_decided_in_this_method": false}, "notes_on_the_results": {"notes": ["Electrons, whose edge lies at the zone-boundary point k = (0, 0.5, 0.5): 95 mₑ along b, 230 at 13° from a and 590 at 13° from the normal to the ab plane, with a harmonic mean of 180. Their density-of-states mass, that of one band with both spins which would hold as many carriers as all their valleys do, is 21.4 mₑ. Two bands of one spin meet at the edge, to within 5 meV. The other spin's edge lies about 1.65 eV higher.", "The valence band comes within 0.02 eV of its top at the zone-boundary point k = (0, 0.5, 0.5) too.", "Holes, whose edge lies at Γ: 21000 mₑ at 25° from the normal to the bc plane, 40000 along b and 86000 at 5° from [10−1], with a harmonic mean of 35000. Their band comes within 0.02 eV of that edge at the zone-boundary point k = (0, 0.5, 0.5), where the gap counts as direct. Their density-of-states mass, that of one band with both spins which would hold as many carriers as all their valleys do, is 23.5 mₑ. Two bands of one spin meet at the edge, to within 5 meV. The other spin's edge lies about 2.70 eV lower.", "HSE06 puts a band edge in another valley, so the masses may differ from these.", "The gap of these bands, 1.16 eV, is well under HSE06's, 3.74, so their edges may be other states than the real ones, or have other shapes.", "The interpolation failed our checks on a uniform k-mesh of 90 points, so these masses are from one of 600, with any finer points near the band edges.", "The remaining notes are on the crystal's structure and ground state.", "The ground state's moments on plutonium are the spins alone, without the orbital moments that spin–orbit coupling brings. The real moments on plutonium, and their order, may be quite different, or they may vanish.", "The magnetic order is undecided, since the lowest states are too close to rank with confidence."], "on_the_method": {"known_error": "We have no test on magnets or on bands as narrow as its electrons' and holes', whose masses depend strongly on the functional, and whose real carriers often hop as small polarons."}}, "run_times": {"this_property": ["r²SCAN+rVV10 single point with band energies, 12 runs (20 atoms, 64 k-points, spin-polarised): from 7.6 min (bands at 32 k-points) to 28 min (bands at 320 k-points) on 16 vCPUs (Intel Xeon), summing to 3.3 h.", "BoltzTraP2, band interpolation and Boltzmann transport, 3 runs (20 atoms, 10 bands): from 3 s (32 irreducible k-points) to 5 s (186 irreducible k-points) on 4 vCPUs (AMD EPYC), summing to 12 s.", "Together these used 52 vCPU-hours."]}}